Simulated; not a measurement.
{"material": "amorphous SiO₂/largely crystalline HfO₂ with an oxide layer of 75% Gd and 25% Dy", "family": "dipole layers between amorphous silica and largely crystalline hafnia", "design": {"dopant": "Dy", "codopant": "Gd", "share": 75}, "added_cations_1e14_per_cm2": {"Dy": 1.81, "Gd": 5.44}, "method": "Learned potentials made this structure. NEP89 quenched the two films, and PET-MAD relaxed them, and then, with every mass set to 25 u, melted the middle of the stack at 5000 K, held it at 3200 K for 4.5 ps, cooled it to 1400 K in 9 ps and then to 100 K, and relaxed it. r²SCAN in VASP at 420 eV (PAW, Γ point, dipole correction) then relaxed it for up to 12 steps, towards 0.12 eV/Å. Atoms tagged 0 stayed where the potentials put them, and those tagged 2 moved as one body. A threshold shift is the vacuum step of a blank, which is the same stack with a layer of HfO₂, less this stack's. The learned potential is poor for open 4f shells, so it melted Y in place of Dy, and only the DFT relaxation tells the two apart. There Dy is trivalent, with its 4f electrons held in the core, so their levels are left out of the gap. The learned potential is poor for open 4f shells, so it melted Y in place of Gd, and only the DFT relaxation tells the two apart. There Gd is trivalent, with its 4f electrons held in the core, so their levels are left out of the gap. Our DFT code has no PAW file of Eu, Gd or Yb with 4f in the core, so VASP calculated these cells. The undoped ones are our DFT code's.", "check_against_measurements": "This method missed its check: for six elements, differences between mean shifts were 0.32 V off, where 0.25 was allowed and predicting no change gives 0.44. That supports a large change's direction, and not its size. The other quantities are unchecked. Measured with Dy alone, in other stacks: about −0.25 V from a 1 nm cap, of which an unknown share reached the interface (Van Elshocht et al., Journal of Vacuum Science and Technology B 27, 209, 2009). Measured with Gd alone, in other stacks: about −0.35 V from a cap of unknown dose, though +0.11 V without the gate's silicon overlayer (Caraveo-Frescas et al., Applied Physics Letters, 2012).", "limits": "There is no silicon channel, gate metal or fixed charge, and the layer was put at the interface by hand. The potentials have no explicit long-range electrostatics. PET-MAD's energies favour large dipoles more than r²SCAN's do, so it probably exaggerates differences between layers. The slab's free faces can set its gap. The melt's height is fixed by an assumed volume for each oxide, which the added thickness mostly repeats.", "note": "This is one small glass. Its step scatters from glass to glass by 0.6 to 1.2 V, depending on the layer, so only the mean of many is a prediction. A state's shares are of its weight inside VASP's PAW spheres, and another division would give other shares.", "caution": "Some of these results are doubtful; see the notes after them.", "zero_of_the_shifts": "The blank only adds HfO₂ to HfO₂, which should shift nothing, yet its vacuum step lies 0.26 ± 0.05 V from that of the stack with no layer, for an unknown cause. So the zero of these shifts is unsure by about that much, and those from the blank were mostly more negative than the measured ones.", "threshold_shift_of_all_cells_V": {"mean": -0.475, "standard_error": 0.069, "cells": 128, "mean_from_the_stack_with_no_layer": -0.21}, "r2SCAN": {"vacuum_step_hafnia_less_silica_eV": -1.078, "slab_gap_eV": 4.286, "highest_filled_state_shares": {"O": 0.94, "Si": 0.0, "Hf": 0.06, "Gd": 0.0, "Dy": 0.0}, "lowest_empty_state_shares": {"O": 0.23, "Si": 0.01, "Hf": 0.45, "Gd": 0.25, "Dy": 0.07}, "threshold_shift_V": -0.151, "largest_force_left_eV_per_angstrom": 0.604, "dopants": {"Dy": {"effective_coordination_number": 4.6, "oxygen_bond_angstrom": 2.269, "share_of_its_oxygens_on_Si": 0.36, "share_of_its_oxygens_on_Hf": 0.64}, "Gd": {"effective_coordination_number": 4.82, "oxygen_bond_angstrom": 2.246, "share_of_its_oxygens_on_Si": 0.45, "share_of_its_oxygens_on_Hf": 0.55}}, "Si_O_Si_bridges": 41, "oxygens_on_one_Si": 14, "O_O_bonds": 0}, "structure_from_the_learned_potentials": {"cell_angstrom": [10.5, 10.5, 29.0], "elements": "O Si O O Si Si O O O O O Si O Si O Si O O Si O O O O Si Si O Si O Si O Si O O O Si Si O O Si O O O Si O Si O Si Si Si O O O Si Si O O O Si O O O O O O O Si O O O O O O O O O Hf Hf O O O O O O O O Hf O O O O O O O Hf O O O O O O Hf Hf O O O O Hf O Hf Hf O O O Hf Hf O O O O Hf O O O Hf O Hf O O O Hf Hf Hf O Hf O Hf O Hf Hf Hf Hf O O Hf Gd O Gd O O O Dy Gd O Dy O O O Gd O Gd O Gd O O", "tags": "10000011001001100010110110111100101010111001000100110000111000100000101021221112222212211222121221111221111112211112122111212222222222111122111111111111111111111111", "positions_angstrom": [[8.444, 9.336, 9.572], [5.124, 1.172, 6.153], [5.323, 3.706, 8.491], [8.865, 1.651, 5.856], [7.66, 2.62, 6.375], [10.136, 1.412, 6.826], [9.468, 1.518, 10.218], [3.754, 0.13, 10.568], [8.237, 4.099, 6.122], [4.528, 6.225, 8.497], [10.219, 8.64, 12.005], [8.641, 9.618, 7.983], [7.549, 8.554, 5.131], [4.311, 3.072, 17.141], [3.62, 2.555, 11.713], [0.167, 6.698, 8.517], [8.772, 8.165, 7.281], [3.753, 8.69, 8.958], [2.872, 9.993, 9.386], [9.89, 0.076, 7.704], [9.85, 3.324, 13.039], [5.819, 1.596, 12.915], [0.75, 8.021, 7.721], [9.689, 7.181, 11.444], [1.166, 9.461, 11.665], [2.434, 0.303, 8.017], [7.358, 8.586, 10.547], [8.081, 7.328, 11.314], [2.495, 3.361, 10.786], [3.29, 4.401, 9.878], [5.025, 7.752, 8.541], [9.002, 6.321, 5.312], [5.983, 2.071, 10.321], [10.246, 2.674, 7.854], [10.432, 4.301, 11.91], [6.013, 2.256, 8.688], [0.725, 0.384, 12.333], [3.163, 4.462, 7.094], [10.376, 2.632, 9.53], [1.577, 4.093, 11.91], [6.991, 9.71, 11.636], [3.552, 1.296, 5.773], [1.809, 5.321, 6.791], [2.378, 8.759, 12.413], [9.44, 5.14, 6.341], [1.423, 5.681, 8.344], [2.34, 0.419, 6.407], [2.518, 4.821, 15.408], [8.935, 7.883, 5.672], [7.305, 10.165, 7.258], [1.432, 9.556, 10.076], [3.509, 4.387, 16.638], [4.047, 4.688, 8.486], [1.264, 8.144, 6.172], [5.156, 1.198, 7.791], [0.493, 4.634, 6.071], [6.135, 7.978, 9.704], [5.328, 2.667, 11.742], [9.996, 4.036, 10.343], [9.471, 5.82, 7.818], [0.996, 1.225, 6.001], [10.416, 8.448, 5.268], [2.004, 3.484, 14.683], [2.024, 6.709, 5.925], [6.22, 2.295, 5.663], [6.49, 9.203, 6.21], [7.465, 2.416, 7.979], [5.609, 8.139, 7.066], [10.368, 7.061, 10.013], [2.268, 9.375, 5.884], [1.499, 2.44, 9.892], [5.518, 10.246, 5.475], [4.343, 5.08, 23.819], [5.705, 4.956, 20.24], [6.827, 10.328, 22.051], [8.302, 3.329, 23.438], [9.717, 7.049, 19.595], [5.463, 8.594, 20.206], [7.778, 2.976, 15.886], [1.578, 3.326, 22.052], [4.345, 8.578, 23.816], [6.824, 3.33, 22.056], [9.55, 3.337, 21.851], [4.346, 1.579, 23.816], [2.294, 0.162, 16.777], [5.712, 5.08, 22.346], [4.303, 10.331, 21.859], [3.34, 5.797, 14.397], [8.754, 8.42, 16.015], [1.578, 6.826, 22.055], [1.903, 1.574, 23.866], [9.597, 1.581, 23.804], [5.72, 3.549, 17.847], [0.464, 5.076, 22.338], [6.27, 10.343, 15.557], [7.157, 8.58, 23.867], [1.902, 5.073, 23.868], [0.465, 1.544, 20.123], [3.236, 7.334, 18.783], [5.548, 1.526, 20.195], [1.552, 1.335, 18.272], [0.467, 8.575, 22.335], [4.299, 6.831, 21.86], [8.312, 1.735, 19.753], [6.255, 5.542, 15.413], [0.32, 2.925, 17.842], [6.831, 1.571, 14.799], [1.131, 5.536, 15.862], [4.291, 10.48, 16.122], [0.468, 1.575, 22.334], [7.158, 1.578, 23.866], [3.684, 8.521, 16.328], [8.474, 0.722, 14.137], [9.381, 10.402, 19.739], [6.572, 3.192, 19.659], [1.903, 8.577, 23.866], [6.068, 6.651, 17.993], [6.826, 6.828, 22.056], [1.58, 10.326, 22.049], [10.063, 6.886, 16.384], [8.679, 6.495, 17.903], [8.128, 4.088, 18.777], [9.596, 5.081, 23.812], [9.815, 3.29, 19.559], [9.598, 8.577, 23.807], [8.303, 6.827, 23.439], [4.298, 3.334, 21.861], [9.55, 6.83, 21.85], [7.156, 5.078, 23.869], [3.048, 3.325, 23.445], [8.304, 10.327, 23.436], [5.715, 1.578, 22.344], [9.553, 10.329, 21.85], [3.05, 10.325, 23.442], [0.143, 8.721, 20.267], [7.377, 4.93, 16.839], [2.604, 10.131, 19.209], [4.898, 6.761, 19.562], [3.05, 6.825, 23.445], [5.716, 8.579, 22.344], [4.521, 10.344, 19.717], [10.38, 0.02, 17.949], [10.468, 5.16, 20.116], [2.167, 8.633, 17.722], [5.397, 5.833, 13.551], [0.571, 7.357, 18.11], [2.867, 7.974, 14.364], [4.857, 7.905, 13.306], [8.27, 8.852, 19.182], [10.098, 5.877, 12.302], [8.963, 0.527, 11.996], [10.095, 10.165, 15.734], [3.391, 2.239, 18.194], [7.017, 8.508, 17.393], [0.496, 1.426, 15.049], [5.69, 4.152, 12.172], [4.756, 2.072, 15.91], [2.079, 1.604, 13.651], [3.582, 0.006, 14.176], [4.774, 9.852, 12.319], [0.99, 8.4, 15.746], [10.18, 3.446, 15.295], [9.014, 5.297, 15.697], [5.298, 10.079, 17.93]]}, "structure_after_r2SCAN": {"cell_angstrom": [10.5, 10.5, 29.0], "elements": "O Si O O Si Si O O O O O Si O Si O Si O O Si O O O O Si Si O Si O Si O Si O O O Si Si O O Si O O O Si O Si O Si Si Si O O O Si Si O O O Si O O O O O O O Si O O O O O O O O O Hf Hf O O O O O O O O Hf O O O O O O O Hf O O O O O O Hf Hf O O O O Hf O Hf Hf O O O Hf Hf O O O O Hf O O O Hf O Hf O O O Hf Hf Hf O Hf O Hf O Hf Hf Hf Hf O O Hf Gd O Gd O O O Dy Gd O Dy O O O Gd O Gd O Gd O O", "tags": "10000011001001100010110110111100101010111001000100110000111000100000101021221112222212211222121221111221111112211112122111212222222222111122111111111111111111111111", "positions_angstrom": [[8.467, 9.296, 9.56], [5.124, 1.172, 6.153], [5.323, 3.706, 8.491], [8.865, 1.651, 5.856], [7.66, 2.62, 6.375], [10.136, 1.412, 6.826], [9.423, 1.523, 10.12], [3.598, 0.175, 10.556], [8.237, 4.099, 6.122], [4.528, 6.225, 8.497], [10.201, 8.486, 12.034], [8.641, 9.618, 7.983], [7.549, 8.554, 5.131], [4.245, 2.917, 16.924], [3.649, 2.636, 11.676], [0.167, 6.698, 8.517], [8.772, 8.165, 7.281], [3.753, 8.69, 8.958], [2.798, 9.955, 9.371], [9.89, 0.076, 7.704], [9.746, 3.081, 12.76], [5.8, 1.578, 12.838], [0.75, 8.021, 7.721], [9.617, 7.082, 11.445], [1.071, 9.364, 11.597], [2.434, 0.303, 8.017], [7.374, 8.601, 10.552], [8.012, 7.286, 11.308], [2.478, 3.386, 10.769], [3.254, 4.43, 9.854], [5.025, 7.752, 8.541], [9.002, 6.321, 5.312], [5.98, 1.986, 10.288], [10.246, 2.674, 7.854], [10.366, 4.221, 11.812], [6.013, 2.256, 8.688], [0.6, 0.304, 12.216], [3.163, 4.462, 7.094], [10.376, 2.629, 9.495], [1.513, 4.122, 11.854], [7.044, 9.75, 11.623], [3.552, 1.296, 5.773], [1.809, 5.321, 6.791], [2.315, 8.695, 12.323], [9.44, 5.14, 6.341], [1.423, 5.681, 8.344], [2.34, 0.419, 6.407], [2.559, 4.665, 15.06], [8.935, 7.883, 5.672], [7.305, 10.165, 7.258], [1.353, 9.453, 10.004], [3.492, 4.22, 16.334], [4.047, 4.688, 8.486], [1.264, 8.144, 6.172], [5.156, 1.198, 7.791], [0.493, 4.634, 6.071], [6.105, 8.033, 9.732], [5.347, 2.659, 11.673], [9.973, 4.051, 10.233], [9.471, 5.82, 7.818], [0.996, 1.225, 6.001], [10.416, 8.448, 5.268], [1.77, 3.384, 14.541], [2.024, 6.709, 5.925], [6.22, 2.295, 5.663], [6.49, 9.203, 6.21], [7.465, 2.416, 7.979], [5.609, 8.139, 7.066], [10.316, 6.977, 10.02], [2.268, 9.375, 5.884], [1.484, 2.428, 9.906], [5.518, 10.246, 5.475], [4.248, 4.885, 23.474], [5.608, 4.758, 19.946], [6.732, 10.134, 21.706], [8.207, 3.135, 23.093], [9.697, 6.815, 19.27], [5.386, 8.391, 19.911], [7.511, 3.018, 15.642], [1.483, 3.131, 21.707], [4.25, 8.383, 23.47], [6.73, 3.136, 21.711], [9.455, 3.143, 21.506], [4.251, 1.384, 23.471], [2.419, -0.0, 16.568], [5.618, 4.885, 22.001], [4.208, 10.136, 21.514], [3.591, 5.383, 13.998], [8.786, 8.09, 15.598], [1.483, 6.631, 21.71], [1.808, 1.379, 23.521], [9.502, 1.387, 23.459], [5.652, 3.412, 17.6], [0.369, 4.882, 21.992], [6.296, 10.157, 15.292], [7.062, 8.386, 23.522], [1.807, 4.879, 23.522], [0.409, 1.362, 19.806], [3.198, 7.177, 18.462], [5.493, 1.329, 19.857], [1.517, 1.149, 17.982], [0.372, 8.38, 21.99], [4.204, 6.637, 21.515], [8.274, 1.539, 19.361], [6.585, 5.897, 15.297], [0.186, 2.66, 17.528], [6.648, 1.491, 14.692], [1.477, 5.853, 15.347], [4.282, 10.189, 15.861], [0.373, 1.381, 21.99], [7.063, 1.384, 23.521], [3.65, 8.282, 16.021], [8.483, 0.909, 14.181], [9.327, 10.187, 19.389], [6.497, 3.015, 19.378], [1.808, 8.383, 23.521], [6.071, 6.384, 17.826], [6.732, 6.634, 21.711], [1.485, 10.132, 21.704], [10.132, 6.704, 16.082], [8.643, 6.378, 17.6], [8.06, 3.968, 18.558], [9.501, 4.887, 23.467], [9.747, 3.074, 19.242], [9.503, 8.383, 23.462], [8.208, 6.633, 23.094], [4.203, 3.14, 21.516], [9.455, 6.636, 21.505], [7.061, 4.884, 23.524], [2.953, 3.13, 23.1], [8.209, 10.133, 23.091], [5.62, 1.384, 21.999], [9.458, 10.135, 21.505], [2.955, 10.131, 23.097], [0.034, 8.507, 19.939], [7.406, 4.882, 16.697], [2.557, 9.952, 18.943], [4.814, 6.575, 19.301], [2.955, 6.63, 23.1], [5.621, 8.385, 21.999], [4.482, 10.134, 19.398], [10.454, -0.25, 17.665], [10.426, 4.952, 19.783], [2.113, 8.48, 17.44], [5.684, 5.831, 13.39], [0.567, 7.123, 17.823], [2.747, 7.544, 14.145], [4.799, 7.743, 13.066], [8.195, 8.767, 18.707], [9.947, 5.745, 12.298], [8.925, 0.752, 11.969], [9.97, 9.961, 15.478], [3.276, 2.16, 17.971], [6.973, 8.151, 16.936], [0.608, 1.156, 14.924], [5.891, 4.113, 11.995], [4.713, 1.854, 15.742], [2.11, 1.46, 13.493], [3.642, -0.086, 13.959], [4.736, 9.726, 12.171], [0.972, 8.344, 15.554], [9.889, 2.973, 15.075], [9.223, 4.975, 15.649], [5.259, 9.796, 17.638]]}, "notes_on_the_results": {"known_limit": "Where our DFT code holds a lanthanide's 4f shell in the core, it uses pslibrary's PAW files with an added f projector. That projector was set by agreement with VASP, so a repeat in VASP isn't wholly independent. "}, "run_times": ["melt and quench of 2 cells with the learned potential PET-MAD, 64 runs (164 atoms): 1,963 to 4,196 s each on 4 vCPUs (AMD EPYC, Intel Xeon).", "r²SCAN relaxation in VASP, 128 runs (164 atoms): 984 to 3,728 s each on 16 vCPUs (AMD EPYC, Intel Xeon).", "HSE06 single point in VASP, 4 runs (164 atoms): 1,331 to 1,927 s each on 16 vCPUs (AMD EPYC, Intel Xeon)."]}